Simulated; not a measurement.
{"formula": "MgAl2O4", "space_group": "Cmcm", "property": "surface energy and band edges", "of": {"face": "(0 0 1)", "termination": "half a plane of O, with Al at 0.69 Å beneath it as cut"}, "method": {"name": "r²SCAN on a slab, with HSE06 for the band edges that are marked so", "program": "dft", "known_error": "In our tests on ten faces, ionisation energies were on average 0.4 eV off in HSE06 and 0.8 in r²SCAN, and up to 1.1 and 1.7 too low (MgO), and seven faces' affinities 0.3 and 0.4 eV off on average, and up to 0.9 and 1.2; the surface energy is untested."}, "notes": ["The band edges are the crystal's own, and leave out the face's states in the gap.", "The cut leaves half of one plane on each side, and a face that ends in a whole plane can have very different values.", "The cut breaks 31.4 Al–O (1.93 to 1.98 Å) and 7.9 Mg–O (2.56 Å) bonds per nm², for the two new faces together.", "The slab is bare and stoichiometric. A learned potential (PET-OMat) chose its cut and starting positions, from which r²SCAN relaxed it, with its middle held. A reconstruction may have been missed.", "The remaining notes are on the crystal's structure and ground state.", "The gap in r²SCAN is typically 20 to 30% too narrow, by our tests."], "caution": "Some of these results are doubtful; see the notes after them.", "structure": {"cell": {"a": 2.775, "b": 9.17, "c": 9.372}, "sites": [["Mg", "4c", 0, 0.1113, 0.25], ["Al", "8f", 0, 0.3656, 0.0731], ["O", "4a", 0, 0, 0], ["O", "4c", 0, 0.4518, 0.25], ["O", "8f", 0, 0.2699, 0.6101]], "relaxed_in": "r²SCAN", "starting_structure": "a calculated one from the Open Quantum Materials Database", "slab": {"atoms": 84, "thickness_A": 28.1, "surface_cell": {"a": 4.79, "b": 5.55, "gamma": 106.8}}}, "values": {"surface_energy_J_per_m2": 1.87, "ionisation_energy_eV": 7.57, "electron_affinity_eV": 1.4, "ionisation_energy_hse06_eV": 8.35, "electron_affinity_hse06_eV": 1.23, "gap_at_face_eV": 4.86, "empty_surface_states_below_conduction_bottom_eV": 1.31, "tensile_surface_stress_averaged_over_directions_N_per_m": -2.3, "outer_atoms_move_out_from_slab_middle_A": {"O": -0.04}}, "measured": ["Measured on MgAl2O4 (spinel, Fd-3m): mean surface energy 1.8 J/m² (surface enthalpy, average over faces, derived indirectly, oxide melt solution calorimetry)."], "ground_state": {"method": "r²SCAN", "program": "dft", "energy_above_hull_meV_per_atom": 97, "magnetic_order": "none"}, "notes_on_the_results": {"notes": ["The gap is wider than any in our tests, so the band edges may be off by more than in those.", "Another cut of this face gives 1.82 J/m², as the mean of its two sides.", "The remaining notes are on the crystal's structure and ground state.", "The crystal lies 97 meV per atom above another structure of this formula, a measured one (COD 9005807) in space group Fd-3m."]}, "run_times": {"this_property": ["The learned potential PET-OMat, first guess at the structure, which DFT may not use (14 atoms): 12 s on 4 vCPUs (AMD EPYC).", "The learned potential PET-OMat, screening and relaxations of candidate slabs, 3 runs (at most 128 atoms): from 66 s (1 face) to 9.2 min (13 faces) on 16 vCPUs (AMD EPYC), summing to 12 min.", "r²SCAN relaxation in a fixed cell, 8 runs (cell with vacuum): from 11 s (28 atoms, 36 k-points, 6 steps) to 79 s (168 atoms, 4 k-points, 6 steps) on 16 vCPUs, summing to 4.3 min.", "r²SCAN single point, 11 runs (cell with vacuum): from 10 s (56 atoms, 9 k-points) to 46 s (168 atoms, 9 k-points) on 16 vCPUs (AMD EPYC), summing to 4.4 min.", "r²SCAN single point, 6 runs: from 7 s (14 atoms, 144 k-points) to 28 s (70 atoms, 4 k-points, cell with vacuum) on 4 vCPUs (AMD EPYC), summing to 79 s.", "r²SCAN single point with band energies, 4 runs (cell with vacuum): from 47 s (42 atoms, 64 k-points, bands at 59 k-points) to 85 s (168 atoms, 9 k-points, bands at 12 k-points) on 16 vCPUs (AMD EPYC), summing to 4.1 min.", "r²SCAN single point with band energies, 2 runs (14 atoms, bands at 1 k-point): 6 s (40 k-points) and 7 s (96 k-points) on 4 vCPUs (AMD EPYC).", "HSE06 single point with band energies (14 atoms, 40 k-points, bands at 3 k-points): 10 s on 16 vCPUs (AMD EPYC).", "HSE06 single point, 4 runs (cell with vacuum): from 94 s (28 atoms, 15 k-points) to 55 min (112 atoms, 4 k-points) on 16 vCPUs (AMD EPYC), summing to 70 min.", "Together these used 25 vCPU-hours.", "These runs were for 4 cuts of its faces together."]}}